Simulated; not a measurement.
{"formula": "Al2SbAs", "space_group": "P-4m2", "property": "effective masses", "method": {"name": "r²SCAN+rVV10 without spin–orbit coupling or phonons, as the bare bands' conductivity masses, averaged over each edge's carriers at 300 K", "program": "The DFT code and BoltzTraP2 26.3.1", "known_error": "In our tests against HSE06 with spin–orbit coupling, r²SCAN's mean masses were 8% off for the electrons of 12 semiconductors and 13% off for the holes of nine, which were mostly too light."}, "notes": ["A carrier's mass is the harmonic mean over directions.", "The distance to the next band is the least at one k-point, among the states within 0.1 eV of the edge.", "Spin–orbit coupling on its heavy atoms can change the masses markedly.", "Spin–orbit coupling splits a degenerate valence top, and can make the holes' density-of-states mass lighter.", "The remaining notes are on the crystal's structure and ground state.", "Without spin–orbit coupling, a narrow gap in r²SCAN+rVV10 of a compound of Sb, Te, Hg or Tl can be too wide as well as too narrow.", "With spin–orbit coupling a gap in r²SCAN+rVV10 is usually too narrow, so it needn't be nearer the real one than the gap without."], "structure": {"cell": {"a": 4.178, "c": 5.918}, "sites": [["Al", "2g", 0, 0.5, 0.2691], ["Sb", "1a", 0, 0, 0], ["As", "1c", 0.5, 0.5, 0.5]], "relaxed_in": "r²SCAN+rVV10", "starting_structure": "a calculated one from the Open Quantum Materials Database"}, "values": {"electron_mass_mₑ": 0.22, "electron_masses_by_direction_mₑ": {"in the ab plane": 0.21, "along c": 0.26}, "electron_density_of_states_mass_mₑ": 0.21, "effective_density_of_conduction_states_at_300_K_per_cm3": 2.4e+18, "conduction_bottom_at": "Γ", "distance_to_the_next_conduction_band_eV": 0.87, "hole_mass_mₑ": 0.37, "hole_masses_by_direction_mₑ": {"in the ab plane": 0.32, "along c": 0.5}, "hole_density_of_states_mass_mₑ": 1.1, "effective_density_of_valence_states_at_300_K_per_cm3": 2.8e+19, "valence_top_at": "Γ", "distance_to_the_next_valence_band_eV": 0.0}, "ground_state": {"method": "r²SCAN+rVV10", "program": "dft", "energy_above_hull_meV_per_atom": 37, "magnetic_order": "none"}, "notes_on_the_results": {"notes": ["Two bands meet at the valence top."]}, "run_times": {"this_property": ["r²SCAN+rVV10 single point with band energies, 6 runs (4 atoms, 96 k-points): from 8 s (bands at 60 k-points) to 18 s (bands at 320 k-points) on 4 vCPUs (Intel Xeon), summing to 93 s.", "BoltzTraP2, band interpolation and Boltzmann transport (4 atoms, 4 bands, 719 irreducible k-points): 38 s on 4 vCPUs (AMD EPYC).", "Together these used 8.7 vCPU-minutes."]}}